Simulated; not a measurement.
{"formula": "C2H8Cl5Hg2N", "space_group": "P2_1/c", "property": "orbital make-up of the electronic states", "method": {"name": "r²SCAN+rVV10, with Löwdin's projections of the states", "program": "our DFT code", "known_error": "In our tests on 61 crystals, our DFT code and VASP agreed within 0.05 eV on a centre and 1 point on a share nine times in ten, but another choice of orbitals often changes a share by 10 to 60% of itself, and typically moves a centre by 0.1 eV, or by 0.3 for an early metal's d and 0.7 for a metal's p."}, "notes": ["Our DFT code projects the states on free atoms' orbitals, made orthogonal by Löwdin's method, and our own script averages over energy, so counts and shares are approximate.", "A shell's centre is the mean energy of the middle 80% of its filled states, over all its element's atoms, and its marks are the means around their 10% and 90% points. Its count includes its share of the bonds, so a formally empty shell has one too.", "Energies are from the valence-band top, and states are counted down to −12 eV, or −17 for Hg 5d. A shell may have gaps between its marks, so its centre is a mean and needn't be a level. Weight in a distant band can pull a mark far out, and the centre too.", "The shares of the highest filled and the lowest empty state are means over any states that are degenerate with them. Those within 0.3 eV can differ, since a flatter band nearby can outweigh that state.", "These states are calculated without spin–orbit coupling, which would split Hg 5d.", "The remaining notes are on the crystal's structure and ground state.", "The gap in r²SCAN+rVV10 is typically 20 to 30% too narrow, by our tests."], "caution": "Some of these results are doubtful; see the notes after them.", "values": {"filled_shells": {"N 2p": {"electrons_per_atom": 3.5, "centre_eV": -7.08, "lower_mark_eV": -10.2, "upper_mark_eV": -3.6}, "H 1s": {"electrons_per_atom": 0.6, "centre_eV": -5.38, "lower_mark_eV": -10.6, "upper_mark_eV": -3.6}, "Hg 5d": {"electrons_per_atom": 9.9, "centre_eV": -5.31, "lower_mark_eV": -6.0, "upper_mark_eV": -3.6}, "C 2p": {"electrons_per_atom": 3.2, "centre_eV": -4.64, "lower_mark_eV": -7.5, "upper_mark_eV": -3.4}, "Cl 3p": {"electrons_per_atom": 5.6, "centre_eV": -1.63, "lower_mark_eV": -4.2, "upper_mark_eV": -0.5}}, "shares_within_0.3_eV_of_the_valence_band_top_percent": {"Cl 3p": 83, "Hg 5d": 15, "the rest": 2}, "shares_within_0.3_eV_of_the_conduction_band_bottom_percent": {"Cl 3p": 33, "Hg 5d": 4, "H 1s": 2, "the rest": 61}, "shares_of_the_highest_filled_state_percent": {"Cl 3p": 82, "Hg 5d": 16, "the rest": 2}, "shares_of_the_lowest_empty_state_percent": {"Cl 3p": 31, "Hg 5d": 4, "H 1s": 3, "the rest": 61}}, "structure": {"cell": {"a": 10.381, "b": 6.867, "c": 16.427, "beta": 112.01}, "sites": [["N", "4e", 0.0984, 0.1863, 0.1535], ["H", "4e", -0.0074, 0.5508, 0.6803], ["H", "4e", 0.0377, 0.1819, 0.5293], ["H", "4e", 0.0795, 0.6007, 0.6073], ["H", "4e", 0.0438, 0.2144, 0.6747], ["H", "4e", 0.079, 0.537, 0.4295], ["H", "4e", 0.1925, 0.1746, 0.0606], ["H", "4e", 0.1964, 0.0921, 0.6091], ["H", "4e", 0.1898, 0.1556, 0.2055], ["Hg", "4e", 0.3347, 0.6158, 0.9068], ["Hg", "4e", 0.496, 0.1026, 0.8545], ["C", "4e", 0.0166, 0.0041, 0.1257], ["C", "4e", 0.1339, 0.2213, 0.5828], ["Cl", "4e", 0.1115, 0.4641, 0.8551], ["Cl", "4e", 0.2782, 0.7261, 0.5571], ["Cl", "4e", 0.2686, 0.5414, 0.2966], ["Cl", "4e", 0.4049, 0.0478, 0.269], ["Cl", "4e", 0.4351, 0.2452, 0.5199]], "relaxed_in": "r²SCAN+rVV10", "starting_structure": "a calculated one from the Materials Project"}, "ground_state": {"method": "r²SCAN+rVV10", "program": "our DFT code", "energy_above_hull_meV_per_atom": 42, "magnetic_order": "none"}, "notes_on_the_results": {"notes": ["What a shell has below the lowest energy that is counted, as in the 2s bands of N, O and F, is left out, so its count can be short. That limit may run through a band here, so the marks and centres of N 2p and H 1s may depend on it.", "The rest of the states lies in shells that aren't named, such as most elements' outer s, or in no orbital, as between the atoms. At the conduction-band bottom it is so large that the named shells are a poor description. Most metals' empty p shells aren't projected on, so their neighbours' counts and shares take in part of that weight."]}, "run_times": {"this_property": ["Our DFT code, r²SCAN+rVV10 single point with density of states (72 atoms, 36 k-points, 192-point k-mesh for the density of states): 4.3 min on 16 vCPUs (AMD EPYC)."]}}